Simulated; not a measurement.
{"formula": "TiPd3", "space_group": "P6_3/mmc", "property": "relaxed structure and ground state", "method": {"name": "vdW-DF2", "program": "VASP 6.6.1", "in_general": "The crystal is relaxed with density functional theory in VASP, a plane-wave PAW code, using vdW-DF2, a nonlocal van der Waals functional, with spin. DFT starts from a learned potential's guess (PET-MAD or PET-OMat) where that lies near the starting structure, and from the starting structure too where the guess goes far. A few collinear magnetic orders are tried wherever a moment survives, and the relaxation keeps the starting symmetry unless such an order lowers it. All this is at 0 K, for perfectly ordered crystals, without zero-point energy, spin–orbit coupling or a Hubbard U. VASP gives the energies, forces and stresses, and our own optimiser moves the atoms and the cell, with the stress corrected for the finite cutoff."}, "values": {"volume_Å3_per_atom": 16.45, "density_g_per_cm3": 9.26, "formation_energy_eV_per_atom": -0.57, "band_gap_eV": 0.0, "magnetic_order": "none"}, "structure": {"cell": {"a": 5.711, "c": 9.321}, "sites": [["Ti", "2a", 0, 0, 0], ["Ti", "2c", "1/3", "2/3", 0.25], ["Pd", "6g", 0.5, 0, 0], ["Pd", "6h", 0.8347, 0.6694, 0.25]], "relaxed_in": "vdW-DF2", "starting_structure": "a calculated one from the Materials Project", "before_relaxation": {"space_group": "P6_3/mmc", "cell": {"a": 5.514, "c": 8.99}, "sites": [["Ti", "2a", 0, 0, 0], ["Ti", "2c", "1/3", "2/3", 0.25], ["Pd", "6g", 0.5, 0, 0], ["Pd", "6h", 0.8335, 0.667, 0.25]]}}, "notes_on_the_results": {"notes": ["Relaxed TiPd₃: space group P6_3/mmc, 16 atoms in the primitive cell, 16.45 Å³ per atom, 9.26 g/cm³", "Neighbours: Ti1 has 12 Pd (6 at 2.85 and 6 at 2.86 Å) [cuboctahedron]. Ti2 has 12 Pd (6 at 2.85 and 6 at 2.86 Å) [anticuboctahedron]. Pd1 has 4 Ti (2 at 2.85 and 2 at 2.86 Å) and 8 Pd at 2.86 Å [cuboctahedron]. Pd2 has 8 Pd (2 at 2.83, 4 at 2.86 and 2 at 2.88 Å) and 4 Ti (2 at 2.85 and 2 at 2.86 Å) [anticuboctahedron].", "Formation energy: −0.570 eV per atom, from hcp Ti (space group P6_3/mmc) and fcc Pd (space group Fm-3m, ferromagnetic in vdW-DF2, unlike the real metal).", "Magnetism: no moments. No lower state came from starting with parallel spins.", "Band gap (vdW-DF2): none, so it is a metal. The density of states at the Fermi level, averaged over about 0.1 eV, is 0.46 per eV per atom."]}, "run_times": {"this_calculation": ["VASP, vdW-DF2 single point, 4 runs (16 atoms): from 99 s (32 k-points, spin-polarised, light settings) to 4.6 min (245 k-points) on 32 vCPUs (AMD EPYC), summing to 13 min.", "The learned potential PET-OMat, finite-difference Hessian to precondition DFT's relaxation, 2 runs (16 atoms): 9 to 10 s each on 4 vCPUs (AMD EPYC).", "VASP, vdW-DF2 relaxation, 2 runs (16 atoms): 8.3 min (108 k-points, 4 steps) and 11 min (245 k-points, 3 steps) on 32 vCPUs.", "VASP, vdW-DF2 single point with band energies (16 atoms, 245 k-points, bands at 60 k-points): 6.7 min on 32 vCPUs (Intel Xeon).", "Together these used 21 vCPU-hours."]}}